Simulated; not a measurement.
{"formula": "Sc2FeZn6", "space_group": "C2/m", "property": "magnetic moments under pressure", "method": {"name": "r²SCAN, from cells of slightly less and more volume with the shape and atoms relaxed, at 0 K", "program": "dft", "known_error": "In our tests of r²SCAN on three strongly magnetic metals, the net moment's fall with pressure was within 12% of the measured one in two of them, but three times too small in YFe₂, and in 29 crystals whose d ln m/d ln V was 1 or more, another meta-GGA found no magnetic order in half, and typically differed by a factor of two in the rest."}, "notes": ["The remaining notes are on the crystal's structure and ground state.", "r²SCAN puts the magnetic metals Cr, Fe and Co too low in energy beside many of their compounds, so one that has been made can seem unstable, most of all where that element is among its competing phases.", "r²SCAN can give a metal moments that are too large, or that the real one lacks, and can choose the wrong order."], "caution": "The crystal's structure or ground state is in some doubt; see the notes after the results.", "structure": {"cell": {"a": 9.081, "b": 5.593, "c": 5.639, "beta": 94.39}, "sites": [["Sc", "4i", 0.3322, 0, 0.135], ["Fe", "2a", 0, 0, 0], ["Zn", "4i", 0.1624, 0, 0.6791], ["Zn", "8j", 0.0957, 0.2705, 0.3318]], "relaxed_in": "r²SCAN", "starting_structure": "a calculated one from the Alexandria database"}, "values": {"log_moment_slope_with_log_volume": 0.85, "hydrostatic_bulk_modulus_GPa": 93.2}, "ground_state": {"method": "r²SCAN", "program": "dft", "energy_above_hull_meV_per_atom": 102, "magnetic_order": "antiferromagnetic"}, "notes_on_the_results": {"notes": ["With 2% less and more volume (steps of 0.02 in ln V), and the shape and atoms relaxed, in the same magnetic order, the pressure changes by +1.95 and −1.78 GPa, which is a bulk modulus of 93.2 GPa. Each 1% of volume changes a by 0.34%, b by 0.28% and c by 0.38%, and the angles too.", "The integral of the spin density's size, which is 0.40 μB per atom, changes by −1.75% when squeezed and by +1.65% when stretched, so d ln m/d ln V is 0.85.", "The remaining notes are on the crystal's structure and ground state.", "The crystal's relaxation began in space group P-3m1 with 9 atoms in the primitive cell, and didn't keep that symmetry.", "Against the structure on which the magnetic orders were first compared, the lowest one's relaxation strains the crystal by up to 5.9% and shifts atoms by up to 0.12 Å."]}, "run_times": {"this_property": ["r²SCAN relaxation in a fixed cell, 9 runs (18 atoms, 360 k-points, spin-polarised): from 50 s (2 steps) to 2.0 min (4 steps) on 16 vCPUs (Intel Xeon), summing to 13 min."]}}